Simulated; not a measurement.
{"formula": "ZnTe", "space_group": "P6_3mc", "property": "spin–orbit splittings at the band edges", "method": {"name": "r²SCAN with spin–orbit coupling", "program": "dft", "known_error": "In our tests on 11 semiconductors with no atom heavier than tellurium, r²SCAN's split-off energies were typically 5% under the measured ones (in Carrier and Wei, arXiv:cond-mat/0403409), while its gaps are usually too narrow, and its spin splittings have had only one test against measurement (Sakano et al., arXiv:1205.3005)."}, "notes": ["The bands, and so the gap, were made self-consistent with spin–orbit coupling, with no atom moved.", "The remaining notes are on the crystal's structure and ground state.", "A real form can lie above another if it is made at high pressure or temperature. DFT can also misrank two forms, as r²SCAN puts rutile above anatase, and hcp Co above bcc.", "The gap in r²SCAN+rVV10 is typically 20 to 30% too narrow, by our tests.", "With spin–orbit coupling a gap in r²SCAN+rVV10 is usually too narrow, so it needn't be nearer the real one than the gap without."], "structure": {"cell": {"a": 4.288, "c": 7.066}, "sites": [["Zn", "2b", "1/3", "2/3", 0], ["Te", "2b", "1/3", "2/3", 0.3732]], "relaxed_in": "r²SCAN+rVV10", "starting_structure": "a measured one from the Crystallography Open Database"}, "values": {"r²SCAN_gap_without_the_coupling_eV": 1.91, "r²SCAN_gap_with_the_coupling_eV": 1.63, "valence_top_at": "Γ", "conduction_bottom_at": "Γ", "valence_split_off_energy_eV": 0.87, "valence_spin_splitting_meV": 0, "valence_spin_splitting_coefficient_α_eV_Å": "under 0.05", "conduction_spin_splitting_meV": 0, "conduction_spin_splitting_coefficient_α_eV_Å": 0.08}, "measured": ["Measured on ZnTe (P63mc): band gap 2.3 eV (nanostructure, micro-photoluminescence of single nanowires at room temperature)."], "ground_state": {"method": "r²SCAN+rVV10", "program": "dft", "energy_above_hull_meV_per_atom": 6, "magnetic_order": "none"}, "notes_on_the_results": {"notes": ["Without the coupling, the valence edge at Γ has three levels within 129 meV. With it, the second pair of levels there lies 86 meV lower than the first, and the third 924 meV lower. That fits one threefold level which the crystal field has split, with a split-off energy of 874 meV, though the levels' orbitals weren't examined.", "Without the coupling, the conduction edge isn't a threefold level that lies clear of the other bands, so it gets no split-off energy.", "Spins at the valence edge: the band's two branches lie within 1 meV of each other. Near Γ they have no splitting that is linear in k, or one with a coefficient under 0.05 eV Å.", "Spins at the conduction edge: the band's two branches lie within 1 meV of each other. Near Γ they part by 2αk, with a linear coefficient α of 0.08 eV Å across [0 0 1] and next to nothing along it. The spins circle round the point at right angles to k, in Rashba's pattern. Their component along any one axis makes up at most 50% of their squared length, with each direction of k weighted by its splitting squared.", "The remaining notes are on the crystal's structure and ground state.", "The crystal lies 6 meV per atom above another structure of this formula, a measured one (COD 1523214) in space group F-43m."]}, "run_times": {"this_property": ["r²SCAN single point, 2 runs (4 atoms): 3 s (108 k-points) and 15 s (486 k-points) on 4 vCPUs (AMD EPYC).", "r²SCAN single point with band energies, 2 runs (4 atoms, 108 k-points): 3 s (bands at 3 k-points) and 10 s (bands at 64 k-points) on 4 vCPUs.", "r²SCAN+SOC single point with band energies (4 atoms, 108 k-points, with a search for the band edges): 25 s on 16 vCPUs (AMD EPYC).", "Together these used 8.7 vCPU-minutes."]}}